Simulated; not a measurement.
{"formula": "Ac2HgO4", "space_group": "C2/m", "property": "orbital make-up of the electronic states", "method": {"name": "r²SCAN, with Löwdin's projections of the states", "program": "our DFT code", "known_error": "In our tests on 61 crystals, our DFT code and VASP agreed within 0.05 eV on a centre and 1 point on a share nine times in ten, but another choice of orbitals often changes a share by 10 to 60% of itself, and typically moves a centre by 0.1 eV, or by 0.3 for an early metal's d and 0.7 for a metal's p."}, "notes": ["Our DFT code projects the states on free atoms' orbitals, made orthogonal by Löwdin's method, and our own script averages over energy, so counts and shares are approximate.", "A shell's centre is the mean energy of the middle 80% of its filled states, over all its element's atoms, and its marks are the means around their 10% and 90% points. Its count includes its share of the bonds, so a formally empty shell has one too.", "What a shell has below the lowest energy that is counted, as in the 2s bands of N, O and F, is left out, so its count can be short.", "Energies are from the valence-band top, and states are counted down to −12 eV, or −17 for Hg 5d. A shell may have gaps between its marks, so its centre is a mean and needn't be a level. Weight in a distant band can pull a mark far out, and the centre too.", "The shares of the highest filled and the lowest empty state are means over any states that are degenerate with them. Those within 0.3 eV can differ, since a flatter band nearby can outweigh that state.", "The d shell of Ac is wide enough to take in part of the neighbours' states, so its weight in the filled states can be too high.", "The f shell of Ac is empty in the free atom, so its count is mixed in from other states, and its weight in the filled states depends much on the projection.", "r²SCAN puts the empty f levels of Ac too low, so their share of the lowest empty states can be too high.", "These states are calculated without spin–orbit coupling, which would split Hg 5d.", "The remaining notes are on the crystal's structure and ground state.", "The gap in r²SCAN is typically 20 to 30% too narrow, by our tests."], "caution": "Some of these results are doubtful; see the notes after them.", "values": {"filled_shells": {"Hg 5d": {"electrons_per_atom": 9.6, "centre_eV": -6.33, "lower_mark_eV": -6.8, "upper_mark_eV": -4.8}, "Ac 6d": {"electrons_per_atom": 1.1, "centre_eV": -1.83, "lower_mark_eV": -4.3, "upper_mark_eV": -0.6}, "Ac 5f": {"electrons_per_atom": 0.4, "centre_eV": -1.3, "lower_mark_eV": -4.9, "upper_mark_eV": -0.3}, "O 2p": {"electrons_per_atom": 4.8, "centre_eV": -1.41, "lower_mark_eV": -3.8, "upper_mark_eV": -0.3}}, "shares_within_0.3_eV_of_the_valence_band_top_percent": {"O 2p": 85, "Ac 5f": 5, "Ac 6d": 3, "Hg 5d": 1, "the rest": 6}, "shares_within_0.3_eV_of_the_conduction_band_bottom_percent": {"O 2p": 27, "Hg 5d": 10, "Ac 6d": 4, "Ac 5f": 4, "the rest": 54}, "shares_of_the_highest_filled_state_percent": {"O 2p": 87, "Ac 5f": 4, "Ac 6d": 2, "Hg 5d": 1, "the rest": 6}, "shares_of_the_lowest_empty_state_percent": {"O 2p": 25, "Hg 5d": 12, "Ac 5f": 4, "Ac 6d": 4, "the rest": 55}}, "structure": {"cell": {"a": 14.458, "b": 4.087, "c": 10.606, "beta": 119.13}, "sites": [["Hg", "4i", 0.118, 0, 0.1628], ["Ac", "4i", 0.1592, 0, 0.798], ["Ac", "4i", 0.3805, 0, 0.5468], ["O", "4i", 0.0384, 0, 0.2707], ["O", "4i", 0.2044, 0, 0.0646], ["O", "4i", 0.2228, 0, 0.606], ["O", "4i", 0.4203, 0, 0.3446]], "relaxed_in": "r²SCAN", "starting_structure": "a calculated one from the Alexandria database"}, "ground_state": {"method": "r²SCAN", "program": "our DFT code", "energy_above_hull_meV_per_atom": 0, "magnetic_order": "none"}, "notes_on_the_results": {"notes": ["The rest of the states lies in shells that aren't named, such as most elements' outer s, or in no orbital, as between the atoms. At the conduction-band bottom it is so large that the named shells are a poor description. Most metals' empty p shells aren't projected on, so their neighbours' counts and shares take in part of that weight."]}, "run_times": {"this_property": ["Our DFT code, r²SCAN single point with density of states (14 atoms, 7×7×7 k-mesh, 15×15×15 k-mesh for the density of states): 4.2 min on 16 vCPUs (Intel Xeon)."]}}